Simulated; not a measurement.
{"formula": "CsNaPdSb2", "space_group": "Cmcm", "property": "Mössbauer parameters", "of": {"nucleus": "121Sb"}, "method": {"name": "r²SCAN+rVV10", "program": "dft", "known_error": "In our tests its isomer shifts missed 16 measured ones by 0.5 mm/s on average, and its quadrupole couplings missed 83 measured ones of various elements, three of them Sb's, by 10% in the median."}, "notes": ["The parameters are for atoms at rest. Velocities are for the γ ray of 37.13 keV. The coupling is eQVzz, for the ground level's tabulated quadrupole moment Q of −543 mb (Stone, IAEA, INDC(NDS)-0833, 2021).", "The isomer shift is against InSb, from the density at the nucleus by a straight line that is fitted to the measured shifts of 16 sites. In our tests that line put InSb itself at +0.47 mm/s, and not at zero. How well it ranks similar crystals hasn't been tested.", "Spin–orbit coupling is left out, which can move the gradients at and beside Sb. In our tests it moved some heavy elements' by next to nothing, and Bi's in Bi₂Se₃ by over half.", "The remaining notes are on the crystal's structure and ground state.", "Without spin–orbit coupling, a narrow gap in r²SCAN+rVV10 of a compound of Sb, Te, Hg or Tl can be too wide as well as too narrow."], "values": {"sites": {"Sb": {"isomer_shift_mm_per_s": -0.01, "quadrupole_coupling_mm_per_s": -9.6, "Vzz_1e21_V_per_m2": 21.9, "asymmetry": 0.23, "Vzz_axis": "at 73° to its shortest bond (to Pd)"}}}, "structure": {"cell": {"a": 7.445, "b": 13.508, "c": 6.239}, "sites": [["Cs", "4c", 0, 0.3972, 0.25], ["Na", "4c", 0, 0.8105, 0.25], ["Pd", "4a", 0, 0, 0], ["Sb", "8g", 0.187, 0.1227, 0.25]], "relaxed_in": "r²SCAN+rVV10", "starting_structure": "a calculated one, made by putting other elements into a structure from the Materials Project or the Crystallography Open Database and relaxing it with the learned potential PET-OMat"}, "ground_state": {"method": "r²SCAN+rVV10", "program": "dft", "energy_above_hull_meV_per_atom": 6, "magnetic_order": "none"}, "notes_on_the_results": {"notes": ["By Löwdin's projections, Sb's valence shell holds 1.64 s and 3.61 p electrons, of which the p orbital along the axis of Vzz holds 1.00 electrons, and the two across it 1.30 each on average. These counts move charge from anions to cations, so they compare only between sites with like neighbours, and to about 0.03 electron. In our tests such counts followed large changes of a gradient, but not always those of about 10%. In a few test crystals an s electron was worth about −19 mm/s of shift, and a p electron +1."]}, "run_times": {"this_property": ["r²SCAN+rVV10 single point with electric field gradients (10 atoms, 120 k-points): 33 s on 4 vCPUs (Intel Xeon).", "r²SCAN+rVV10 single point (10 atoms, 120 k-points): 50 s on 4 vCPUs (Intel Xeon).", "Together these used 5.5 vCPU-minutes."]}}